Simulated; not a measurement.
{"series": "A molecule breaks one of a surface atom's bonds (the etchant: HCl; the proton's relay: none; the atom's end groups: (OH); the atom's bonds to the solid: 3; the kind of bond: one to the solid)", "what_changes": "the surface and its site, and where an atom has unlike bonds the one that breaks", "about": "These values are gathered from the members' own records, and the series may have further members that aren't given here. A pair of members is compared in the methods that have both. The methods disagree on it if two put it in opposite orders, each by more than any stated margin, and it's otherwise too close to tell if one is within that margin. Signs are counted likewise. A percentage is null where the mean size is within the margin. Agreement between methods doesn't show that they're right.", "quantities": [{"quantity": "the barrier from the lowest earlier minimum on the surface to the saddle, in eV", "methods_and_checks": [{"for": ["Si(100)-(2×1), with one OH and one H on each dimer, and every OH on the same side of the row; site 1; (*Si)₂(*SiH)Si(OH); bond to *Si (a back bond)", "Si(100)-(2×1), with one OH and one H on each dimer, and every OH on the same side of the row; site 1; (*Si)₂(*SiH)Si(OH); bond to *SiH (a dimer bond)", "amorphous SiO₂ with 4.1 OH per nm²; site 1; (*O)₃Si(OH); bond to *O (a back bond)", "amorphous SiO₂ with 4.1 OH per nm²; site 3; (*O)₃Si(OH); bond to *O (a back bond)", "α-cristobalite SiO₂(101) with 4.9 single silanols per nm²; site 1; (*O)₃Si(OH); bond to *O (a back bond)"], "about": "Plane-wave PAW DFT on slabs in the DFT code, with no zero-point terms. A learned potential proposed the structures, r²SCAN+rVV10 converged them, and any other method is a single point on those. Where 17 saddles from the same search were set against experiments, mostly for small molecules on silicon and metals, r²SCAN+rVV10's energy from the gas was off by 0.38 eV on average (70% of their mean size), and too low in 16. Against seven measured activation energies of eliminations from silanes, halodisilanes and germanes in the gas, r²SCAN+rVV10 with zero-point terms was off by 0.18 eV on average (8%), and missed our mark on the changes between like reactions (0.28 eV off, or about 100% of their mean size). On those molecules ωB97M-V (7%) and CCSD(T) (5%) met our marks. The highest step of one atom's removal didn't predict the measured activation energies of eight whole etches of Si and SiO₂, and missed our mark. Three of those, all by halogens or their atoms, had a stage for which no path to a stable product was found, and the other five were off by 0.8 eV on average (about 80%). RPBE has no dispersion term, so can put a state that dispersion binds, as it does a large adsorbed molecule, far too high. The methods' agreement is therefore also counted without it. A value “on a cluster” is a hybrid's on the slab, corrected to the named method on a cluster that is cut from it, and so isn't independent of that hybrid's."}, {"for": ["Si₀.₅Ge₀.₅(100), with OH on each dimer's Si and H on its Ge, on alternate sides of the row; site 6; (*GeH)(*Si)₂Si(OH); bond to *GeH (a dimer bond)", "Si₀.₅Ge₀.₅(100), with OH on each dimer's Si and H on its Ge, on alternate sides of the row; site 6; (*GeH)(*Si)₂Si(OH); bond to *Si (a back bond)"], "about": "Plane-wave PAW DFT on slabs in the DFT code, with no zero-point terms. A learned potential proposed the structures, r²SCAN+rVV10 converged them, and any other method is a single point on those. Where 17 saddles from the same search were set against experiments, mostly for small molecules on silicon and metals, r²SCAN+rVV10's energy from the gas was off by 0.38 eV on average (70% of their mean size), and too low in 16. Against seven measured activation energies of eliminations from silanes, halodisilanes and germanes in the gas, r²SCAN+rVV10 with zero-point terms was off by 0.18 eV on average (8%), and missed our mark on the changes between like reactions (0.28 eV off, or about 100% of their mean size). On those molecules ωB97M-V (7%) and CCSD(T) (5%) met our marks. The highest step of one atom's removal didn't predict the measured activation energies of eight whole etches of Si and SiO₂, and missed our mark. Three of those, all by halogens or their atoms, had a stage for which no path to a stable product was found, and the other five were off by 0.8 eV on average (about 80%). RPBE has no dispersion term, so can put a state that dispersion binds, as it does a large adsorbed molecule, far too high. The methods' agreement is therefore also counted without it."}], "members": [{"member": "Si(100)-(2×1), with one OH and one H on each dimer, and every OH on the same side of the row; site 1; (*Si)₂(*SiH)Si(OH); bond to *Si (a back bond)", "r²SCAN+rVV10": 1.03, "CCSD(T) on a cluster": 1.28, "HSE06-D3(BJ)": 1.15, "rev-vdW-DF2": 0.99, "RPBE": 1.19, "ωB97M-V": 1.23}, {"member": "Si(100)-(2×1), with one OH and one H on each dimer, and every OH on the same side of the row; site 1; (*Si)₂(*SiH)Si(OH); bond to *SiH (a dimer bond)", "r²SCAN+rVV10": 1.0, "CCSD(T) on a cluster": 1.25, "HSE06-D3(BJ)": 1.14, "rev-vdW-DF2": 0.96, "RPBE": 1.18, "ωB97M-V": 1.22}, {"member": "Si₀.₅Ge₀.₅(100), with OH on each dimer's Si and H on its Ge, on alternate sides of the row; site 6; (*GeH)(*Si)₂Si(OH); bond to *GeH (a dimer bond)", "note": "No path was found."}, {"member": "Si₀.₅Ge₀.₅(100), with OH on each dimer's Si and H on its Ge, on alternate sides of the row; site 6; (*GeH)(*Si)₂Si(OH); bond to *Si (a back bond)", "note": "Its own record lists a doubt. ", "r²SCAN+rVV10": 0.89, "HSE06-D3(BJ)": 1.04, "rev-vdW-DF2": 0.86, "RPBE": 1.22, "ωB97M-V": 1.11}, {"member": "amorphous SiO₂ with 4.1 OH per nm²; site 1; (*O)₃Si(OH); bond to *O (a back bond)", "note": "Its own record lists a doubt.", "r²SCAN+rVV10": 1.25, "CCSD(T) on a cluster": 1.33, "HSE06-D3(BJ)": 1.25, "rev-vdW-DF2": 1.24, "RPBE": 1.38, "ωB97M-V": 1.22}, {"member": "amorphous SiO₂ with 4.1 OH per nm²; site 3; (*O)₃Si(OH); bond to *O (a back bond)", "note": "Its own record lists a doubt. It counts from an adsorbed form off the path, in which the gas lies 5.2 Å from the nearest of the surface's reacting atoms, and 0.16 eV of it in r²SCAN+rVV10 is only the rise from there to the path's start.", "r²SCAN+rVV10": 1.53, "CCSD(T) on a cluster": 1.63, "HSE06-D3(BJ)": 1.53, "rev-vdW-DF2": 1.5, "RPBE": 1.58, "ωB97M-V": 1.51}, {"member": "α-cristobalite SiO₂(101) with 4.9 single silanols per nm²; site 1; (*O)₃Si(OH); bond to *O (a back bond)", "r²SCAN+rVV10": 1.34, "CCSD(T) on a cluster": 1.4, "HSE06-D3(BJ)": 1.35, "rev-vdW-DF2": 1.34, "RPBE": 1.45, "ωB97M-V": 1.29}], "agreement": {"margin": 0.03, "all methods but CCSD(T) on a cluster and RPBE": {"on_each_member's_sign": {"agree": 6, "disagree": 0}, "on_each_pair's_order": {"agree": 12, "disagree": 0, "too_close_to_tell": 3}}, "all methods": {"on_each_member's_sign": {"agree": 6, "disagree": 0}, "on_each_pair's_order": {"agree": 10, "disagree": 1, "too_close_to_tell": 4}}, "HSE06-D3(BJ) against r²SCAN+rVV10": {"on_each_member's_sign": {"agree": 6, "disagree": 0}, "on_each_pair's_order": {"agree": 14, "disagree": 0, "too_close_to_tell": 1}, "mean_difference": 0.07, "mean_absolute_difference_as_percent_of_the_mean_size": 6.0, "mean_absolute_difference_in_changes_between_members_as_percent_of_their_mean_size": 28.8}, "rev-vdW-DF2 against r²SCAN+rVV10": {"on_each_member's_sign": {"agree": 6, "disagree": 0}, "on_each_pair's_order": {"agree": 14, "disagree": 0, "too_close_to_tell": 1}, "mean_difference": -0.025, "mean_absolute_difference_as_percent_of_the_mean_size": 2.1, "mean_absolute_difference_in_changes_between_members_as_percent_of_their_mean_size": 6.5}, "ωB97M-V against r²SCAN+rVV10": {"on_each_member's_sign": {"agree": 6, "disagree": 0}, "on_each_pair's_order": {"agree": 12, "disagree": 0, "too_close_to_tell": 3}, "mean_difference": 0.09, "mean_absolute_difference_as_percent_of_the_mean_size": 10.5, "mean_absolute_difference_in_changes_between_members_as_percent_of_their_mean_size": 52.3}, "RPBE against r²SCAN+rVV10": {"on_each_member's_sign": {"agree": 6, "disagree": 0}, "on_each_pair's_order": {"agree": 12, "disagree": 1, "too_close_to_tell": 2}, "mean_difference": 0.16, "mean_absolute_difference_as_percent_of_the_mean_size": 13.6, "mean_absolute_difference_in_changes_between_members_as_percent_of_their_mean_size": 36.9}, "CCSD(T) on a cluster against r²SCAN+rVV10": {"on_each_member's_sign": {"agree": 5, "disagree": 0}, "on_each_pair's_order": {"agree": 9, "disagree": 0, "too_close_to_tell": 1}, "mean_difference": 0.148, "mean_absolute_difference_as_percent_of_the_mean_size": 12.0, "mean_absolute_difference_in_changes_between_members_as_percent_of_their_mean_size": 40.1}}}, {"quantity": "the largest rise on the whole way from the reactants to the products, any desorption included, in eV", "methods_and_checks": [{"for": ["Si(100)-(2×1), with one OH and one H on each dimer, and every OH on the same side of the row; site 1; (*Si)₂(*SiH)Si(OH); bond to *Si (a back bond)", "Si(100)-(2×1), with one OH and one H on each dimer, and every OH on the same side of the row; site 1; (*Si)₂(*SiH)Si(OH); bond to *SiH (a dimer bond)", "amorphous SiO₂ with 4.1 OH per nm²; site 1; (*O)₃Si(OH); bond to *O (a back bond)", "amorphous SiO₂ with 4.1 OH per nm²; site 3; (*O)₃Si(OH); bond to *O (a back bond)", "α-cristobalite SiO₂(101) with 4.9 single silanols per nm²; site 1; (*O)₃Si(OH); bond to *O (a back bond)"], "about": "Plane-wave PAW DFT on slabs in the DFT code, with no zero-point terms. A learned potential proposed the structures, r²SCAN+rVV10 converged them, and any other method is a single point on those. Where 17 saddles from the same search were set against experiments, mostly for small molecules on silicon and metals, r²SCAN+rVV10's energy from the gas was off by 0.38 eV on average (70% of their mean size), and too low in 16. Against seven measured activation energies of eliminations from silanes, halodisilanes and germanes in the gas, r²SCAN+rVV10 with zero-point terms was off by 0.18 eV on average (8%), and missed our mark on the changes between like reactions (0.28 eV off, or about 100% of their mean size). On those molecules ωB97M-V (7%) and CCSD(T) (5%) met our marks. The highest step of one atom's removal didn't predict the measured activation energies of eight whole etches of Si and SiO₂, and missed our mark. Three of those, all by halogens or their atoms, had a stage for which no path to a stable product was found, and the other five were off by 0.8 eV on average (about 80%). RPBE has no dispersion term, so can put a state that dispersion binds, as it does a large adsorbed molecule, far too high. The methods' agreement is therefore also counted without it. A value “on a cluster” is a hybrid's on the slab, corrected to the named method on a cluster that is cut from it, and so isn't independent of that hybrid's."}, {"for": ["Si₀.₅Ge₀.₅(100), with OH on each dimer's Si and H on its Ge, on alternate sides of the row; site 6; (*GeH)(*Si)₂Si(OH); bond to *GeH (a dimer bond)", "Si₀.₅Ge₀.₅(100), with OH on each dimer's Si and H on its Ge, on alternate sides of the row; site 6; (*GeH)(*Si)₂Si(OH); bond to *Si (a back bond)"], "about": "Plane-wave PAW DFT on slabs in the DFT code, with no zero-point terms. A learned potential proposed the structures, r²SCAN+rVV10 converged them, and any other method is a single point on those. Where 17 saddles from the same search were set against experiments, mostly for small molecules on silicon and metals, r²SCAN+rVV10's energy from the gas was off by 0.38 eV on average (70% of their mean size), and too low in 16. Against seven measured activation energies of eliminations from silanes, halodisilanes and germanes in the gas, r²SCAN+rVV10 with zero-point terms was off by 0.18 eV on average (8%), and missed our mark on the changes between like reactions (0.28 eV off, or about 100% of their mean size). On those molecules ωB97M-V (7%) and CCSD(T) (5%) met our marks. The highest step of one atom's removal didn't predict the measured activation energies of eight whole etches of Si and SiO₂, and missed our mark. Three of those, all by halogens or their atoms, had a stage for which no path to a stable product was found, and the other five were off by 0.8 eV on average (about 80%). RPBE has no dispersion term, so can put a state that dispersion binds, as it does a large adsorbed molecule, far too high. The methods' agreement is therefore also counted without it."}], "members": [{"member": "Si(100)-(2×1), with one OH and one H on each dimer, and every OH on the same side of the row; site 1; (*Si)₂(*SiH)Si(OH); bond to *Si (a back bond)", "r²SCAN+rVV10": 1.03, "CCSD(T) on a cluster": 1.28, "HSE06-D3(BJ)": 1.15, "rev-vdW-DF2": 0.99, "RPBE": 1.19, "ωB97M-V": 1.23}, {"member": "Si(100)-(2×1), with one OH and one H on each dimer, and every OH on the same side of the row; site 1; (*Si)₂(*SiH)Si(OH); bond to *SiH (a dimer bond)", "r²SCAN+rVV10": 1.0, "CCSD(T) on a cluster": 1.25, "HSE06-D3(BJ)": 1.14, "rev-vdW-DF2": 0.96, "RPBE": 1.18, "ωB97M-V": 1.22}, {"member": "Si₀.₅Ge₀.₅(100), with OH on each dimer's Si and H on its Ge, on alternate sides of the row; site 6; (*GeH)(*Si)₂Si(OH); bond to *GeH (a dimer bond)", "note": "No path was found."}, {"member": "Si₀.₅Ge₀.₅(100), with OH on each dimer's Si and H on its Ge, on alternate sides of the row; site 6; (*GeH)(*Si)₂Si(OH); bond to *Si (a back bond)", "note": "Its own record lists a doubt. ", "r²SCAN+rVV10": 0.89, "HSE06-D3(BJ)": 1.04, "rev-vdW-DF2": 0.86, "RPBE": 1.22, "ωB97M-V": 1.11}, {"member": "amorphous SiO₂ with 4.1 OH per nm²; site 1; (*O)₃Si(OH); bond to *O (a back bond)", "note": "Its own record lists a doubt.", "r²SCAN+rVV10": 1.25, "CCSD(T) on a cluster": 1.33, "HSE06-D3(BJ)": 1.25, "rev-vdW-DF2": 1.24, "RPBE": 1.38, "ωB97M-V": 1.22}, {"member": "amorphous SiO₂ with 4.1 OH per nm²; site 3; (*O)₃Si(OH); bond to *O (a back bond)", "note": "Its own record lists a doubt. It counts from an adsorbed form off the path, in which the gas lies 5.2 Å from the nearest of the surface's reacting atoms, and 0.16 eV of it in r²SCAN+rVV10 is only the rise from there to the path's start.", "r²SCAN+rVV10": 1.53, "CCSD(T) on a cluster": 1.63, "HSE06-D3(BJ)": 1.53, "rev-vdW-DF2": 1.5, "RPBE": 1.58, "ωB97M-V": 1.51}, {"member": "α-cristobalite SiO₂(101) with 4.9 single silanols per nm²; site 1; (*O)₃Si(OH); bond to *O (a back bond)", "r²SCAN+rVV10": 1.34, "CCSD(T) on a cluster": 1.4, "HSE06-D3(BJ)": 1.35, "rev-vdW-DF2": 1.34, "RPBE": 1.55, "ωB97M-V": 1.29}], "agreement": {"margin": 0.03, "all methods but CCSD(T) on a cluster and RPBE": {"on_each_member's_sign": {"agree": 6, "disagree": 0}, "on_each_pair's_order": {"agree": 12, "disagree": 0, "too_close_to_tell": 3}}, "all methods": {"on_each_member's_sign": {"agree": 6, "disagree": 0}, "on_each_pair's_order": {"agree": 9, "disagree": 1, "too_close_to_tell": 5}}, "HSE06-D3(BJ) against r²SCAN+rVV10": {"on_each_member's_sign": {"agree": 6, "disagree": 0}, "on_each_pair's_order": {"agree": 14, "disagree": 0, "too_close_to_tell": 1}, "mean_difference": 0.07, "mean_absolute_difference_as_percent_of_the_mean_size": 6.0, "mean_absolute_difference_in_changes_between_members_as_percent_of_their_mean_size": 28.8}, "rev-vdW-DF2 against r²SCAN+rVV10": {"on_each_member's_sign": {"agree": 6, "disagree": 0}, "on_each_pair's_order": {"agree": 14, "disagree": 0, "too_close_to_tell": 1}, "mean_difference": -0.025, "mean_absolute_difference_as_percent_of_the_mean_size": 2.1, "mean_absolute_difference_in_changes_between_members_as_percent_of_their_mean_size": 6.5}, "ωB97M-V against r²SCAN+rVV10": {"on_each_member's_sign": {"agree": 6, "disagree": 0}, "on_each_pair's_order": {"agree": 12, "disagree": 0, "too_close_to_tell": 3}, "mean_difference": 0.09, "mean_absolute_difference_as_percent_of_the_mean_size": 10.5, "mean_absolute_difference_in_changes_between_members_as_percent_of_their_mean_size": 52.3}, "RPBE against r²SCAN+rVV10": {"on_each_member's_sign": {"agree": 6, "disagree": 0}, "on_each_pair's_order": {"agree": 11, "disagree": 1, "too_close_to_tell": 3}, "mean_difference": 0.177, "mean_absolute_difference_as_percent_of_the_mean_size": 15.1, "mean_absolute_difference_in_changes_between_members_as_percent_of_their_mean_size": 37.4}, "CCSD(T) on a cluster against r²SCAN+rVV10": {"on_each_member's_sign": {"agree": 5, "disagree": 0}, "on_each_pair's_order": {"agree": 9, "disagree": 0, "too_close_to_tell": 1}, "mean_difference": 0.148, "mean_absolute_difference_as_percent_of_the_mean_size": 12.0, "mean_absolute_difference_in_changes_between_members_as_percent_of_their_mean_size": 40.1}}}, {"quantity": "the saddle's energy from the gas, in eV", "methods_and_checks": [{"for": ["Si(100)-(2×1), with one OH and one H on each dimer, and every OH on the same side of the row; site 1; (*Si)₂(*SiH)Si(OH); bond to *Si (a back bond)", "Si(100)-(2×1), with one OH and one H on each dimer, and every OH on the same side of the row; site 1; (*Si)₂(*SiH)Si(OH); bond to *SiH (a dimer bond)", "amorphous SiO₂ with 4.1 OH per nm²; site 1; (*O)₃Si(OH); bond to *O (a back bond)", "amorphous SiO₂ with 4.1 OH per nm²; site 3; (*O)₃Si(OH); bond to *O (a back bond)", "α-cristobalite SiO₂(101) with 4.9 single silanols per nm²; site 1; (*O)₃Si(OH); bond to *O (a back bond)"], "about": "Plane-wave PAW DFT on slabs in the DFT code, with no zero-point terms. A learned potential proposed the structures, r²SCAN+rVV10 converged them, and any other method is a single point on those. Where 17 saddles from the same search were set against experiments, mostly for small molecules on silicon and metals, r²SCAN+rVV10's energy from the gas was off by 0.38 eV on average (70% of their mean size), and too low in 16. Against seven measured activation energies of eliminations from silanes, halodisilanes and germanes in the gas, r²SCAN+rVV10 with zero-point terms was off by 0.18 eV on average (8%), and missed our mark on the changes between like reactions (0.28 eV off, or about 100% of their mean size). On those molecules ωB97M-V (7%) and CCSD(T) (5%) met our marks. The highest step of one atom's removal didn't predict the measured activation energies of eight whole etches of Si and SiO₂, and missed our mark. Three of those, all by halogens or their atoms, had a stage for which no path to a stable product was found, and the other five were off by 0.8 eV on average (about 80%). RPBE has no dispersion term, so can put a state that dispersion binds, as it does a large adsorbed molecule, far too high. The methods' agreement is therefore also counted without it. A value “on a cluster” is a hybrid's on the slab, corrected to the named method on a cluster that is cut from it, and so isn't independent of that hybrid's."}, {"for": ["Si₀.₅Ge₀.₅(100), with OH on each dimer's Si and H on its Ge, on alternate sides of the row; site 6; (*GeH)(*Si)₂Si(OH); bond to *GeH (a dimer bond)", "Si₀.₅Ge₀.₅(100), with OH on each dimer's Si and H on its Ge, on alternate sides of the row; site 6; (*GeH)(*Si)₂Si(OH); bond to *Si (a back bond)"], "about": "Plane-wave PAW DFT on slabs in the DFT code, with no zero-point terms. A learned potential proposed the structures, r²SCAN+rVV10 converged them, and any other method is a single point on those. Where 17 saddles from the same search were set against experiments, mostly for small molecules on silicon and metals, r²SCAN+rVV10's energy from the gas was off by 0.38 eV on average (70% of their mean size), and too low in 16. Against seven measured activation energies of eliminations from silanes, halodisilanes and germanes in the gas, r²SCAN+rVV10 with zero-point terms was off by 0.18 eV on average (8%), and missed our mark on the changes between like reactions (0.28 eV off, or about 100% of their mean size). On those molecules ωB97M-V (7%) and CCSD(T) (5%) met our marks. The highest step of one atom's removal didn't predict the measured activation energies of eight whole etches of Si and SiO₂, and missed our mark. Three of those, all by halogens or their atoms, had a stage for which no path to a stable product was found, and the other five were off by 0.8 eV on average (about 80%). RPBE has no dispersion term, so can put a state that dispersion binds, as it does a large adsorbed molecule, far too high. The methods' agreement is therefore also counted without it."}], "members": [{"member": "Si(100)-(2×1), with one OH and one H on each dimer, and every OH on the same side of the row; site 1; (*Si)₂(*SiH)Si(OH); bond to *Si (a back bond)", "r²SCAN+rVV10": 0.5, "CCSD(T) on a cluster": 0.84, "HSE06-D3(BJ)": 0.61, "rev-vdW-DF2": 0.47, "RPBE": 1.12, "ωB97M-V": 0.77}, {"member": "Si(100)-(2×1), with one OH and one H on each dimer, and every OH on the same side of the row; site 1; (*Si)₂(*SiH)Si(OH); bond to *SiH (a dimer bond)", "r²SCAN+rVV10": 0.48, "CCSD(T) on a cluster": 0.83, "HSE06-D3(BJ)": 0.62, "rev-vdW-DF2": 0.45, "RPBE": 1.03, "ωB97M-V": 0.79}, {"member": "Si₀.₅Ge₀.₅(100), with OH on each dimer's Si and H on its Ge, on alternate sides of the row; site 6; (*GeH)(*Si)₂Si(OH); bond to *GeH (a dimer bond)", "note": "No path was found."}, {"member": "Si₀.₅Ge₀.₅(100), with OH on each dimer's Si and H on its Ge, on alternate sides of the row; site 6; (*GeH)(*Si)₂Si(OH); bond to *Si (a back bond)", "note": "Its own record lists a doubt. ", "r²SCAN+rVV10": 0.42, "HSE06-D3(BJ)": 0.54, "rev-vdW-DF2": 0.4, "RPBE": 1.08, "ωB97M-V": 0.69}, {"member": "amorphous SiO₂ with 4.1 OH per nm²; site 1; (*O)₃Si(OH); bond to *O (a back bond)", "note": "Its own record lists a doubt.", "r²SCAN+rVV10": 0.74, "CCSD(T) on a cluster": 0.94, "HSE06-D3(BJ)": 0.76, "rev-vdW-DF2": 0.77, "RPBE": 1.21, "ωB97M-V": 0.81}, {"member": "amorphous SiO₂ with 4.1 OH per nm²; site 3; (*O)₃Si(OH); bond to *O (a back bond)", "note": "Its own record lists a doubt.", "r²SCAN+rVV10": 1.01, "CCSD(T) on a cluster": 1.23, "HSE06-D3(BJ)": 1.03, "rev-vdW-DF2": 1.03, "RPBE": 1.41, "ωB97M-V": 1.11}, {"member": "α-cristobalite SiO₂(101) with 4.9 single silanols per nm²; site 1; (*O)₃Si(OH); bond to *O (a back bond)", "r²SCAN+rVV10": 0.91, "CCSD(T) on a cluster": 1.08, "HSE06-D3(BJ)": 0.9, "rev-vdW-DF2": 0.94, "RPBE": 1.32, "ωB97M-V": 0.96}], "agreement": {"margin": 0.03, "all methods but CCSD(T) on a cluster and RPBE": {"on_each_member's_sign": {"agree": 6, "disagree": 0}, "on_each_pair's_order": {"agree": 13, "disagree": 0, "too_close_to_tell": 2}}, "all methods": {"on_each_member's_sign": {"agree": 6, "disagree": 0}, "on_each_pair's_order": {"agree": 12, "disagree": 1, "too_close_to_tell": 2}}, "HSE06-D3(BJ) against r²SCAN+rVV10": {"on_each_member's_sign": {"agree": 6, "disagree": 0}, "on_each_pair's_order": {"agree": 14, "disagree": 0, "too_close_to_tell": 1}, "mean_difference": 0.0667, "mean_absolute_difference_as_percent_of_the_mean_size": 10.3, "mean_absolute_difference_in_changes_between_members_as_percent_of_their_mean_size": 25.4}, "rev-vdW-DF2 against r²SCAN+rVV10": {"on_each_member's_sign": {"agree": 6, "disagree": 0}, "on_each_pair's_order": {"agree": 14, "disagree": 0, "too_close_to_tell": 1}, "mean_difference": 0.0, "mean_absolute_difference_as_percent_of_the_mean_size": 3.9, "mean_absolute_difference_in_changes_between_members_as_percent_of_their_mean_size": 11.6}, "ωB97M-V against r²SCAN+rVV10": {"on_each_member's_sign": {"agree": 6, "disagree": 0}, "on_each_pair's_order": {"agree": 13, "disagree": 0, "too_close_to_tell": 2}, "mean_difference": 0.178, "mean_absolute_difference_as_percent_of_the_mean_size": 26.4, "mean_absolute_difference_in_changes_between_members_as_percent_of_their_mean_size": 46.2}, "RPBE against r²SCAN+rVV10": {"on_each_member's_sign": {"agree": 6, "disagree": 0}, "on_each_pair's_order": {"agree": 13, "disagree": 1, "too_close_to_tell": 1}, "mean_difference": 0.518, "mean_absolute_difference_as_percent_of_the_mean_size": 76.6, "mean_absolute_difference_in_changes_between_members_as_percent_of_their_mean_size": 44.9}, "CCSD(T) on a cluster against r²SCAN+rVV10": {"on_each_member's_sign": {"agree": 5, "disagree": 0}, "on_each_pair's_order": {"agree": 9, "disagree": 0, "too_close_to_tell": 1}, "mean_difference": 0.256, "mean_absolute_difference_as_percent_of_the_mean_size": 35.2, "mean_absolute_difference_in_changes_between_members_as_percent_of_their_mean_size": 34.0}}}, {"quantity": "the adsorption energy, in eV", "methods_and_checks": [{"for": ["Si(100)-(2×1), with one OH and one H on each dimer, and every OH on the same side of the row; site 1; (*Si)₂(*SiH)Si(OH); bond to *Si (a back bond)", "Si(100)-(2×1), with one OH and one H on each dimer, and every OH on the same side of the row; site 1; (*Si)₂(*SiH)Si(OH); bond to *SiH (a dimer bond)", "amorphous SiO₂ with 4.1 OH per nm²; site 1; (*O)₃Si(OH); bond to *O (a back bond)", "amorphous SiO₂ with 4.1 OH per nm²; site 3; (*O)₃Si(OH); bond to *O (a back bond)", "α-cristobalite SiO₂(101) with 4.9 single silanols per nm²; site 1; (*O)₃Si(OH); bond to *O (a back bond)"], "about": "Plane-wave PAW DFT on slabs in the DFT code, with no zero-point terms. A learned potential proposed the structures, r²SCAN+rVV10 converged them, and any other method is a single point on those. Where 17 saddles from the same search were set against experiments, mostly for small molecules on silicon and metals, r²SCAN+rVV10's energy from the gas was off by 0.38 eV on average (70% of their mean size), and too low in 16. Against seven measured activation energies of eliminations from silanes, halodisilanes and germanes in the gas, r²SCAN+rVV10 with zero-point terms was off by 0.18 eV on average (8%), and missed our mark on the changes between like reactions (0.28 eV off, or about 100% of their mean size). On those molecules ωB97M-V (7%) and CCSD(T) (5%) met our marks. The highest step of one atom's removal didn't predict the measured activation energies of eight whole etches of Si and SiO₂, and missed our mark. Three of those, all by halogens or their atoms, had a stage for which no path to a stable product was found, and the other five were off by 0.8 eV on average (about 80%). RPBE has no dispersion term, so can put a state that dispersion binds, as it does a large adsorbed molecule, far too high. The methods' agreement is therefore also counted without it. A value “on a cluster” is a hybrid's on the slab, corrected to the named method on a cluster that is cut from it, and so isn't independent of that hybrid's."}, {"for": ["Si₀.₅Ge₀.₅(100), with OH on each dimer's Si and H on its Ge, on alternate sides of the row; site 6; (*GeH)(*Si)₂Si(OH); bond to *GeH (a dimer bond)", "Si₀.₅Ge₀.₅(100), with OH on each dimer's Si and H on its Ge, on alternate sides of the row; site 6; (*GeH)(*Si)₂Si(OH); bond to *Si (a back bond)"], "about": "Plane-wave PAW DFT on slabs in the DFT code, with no zero-point terms. A learned potential proposed the structures, r²SCAN+rVV10 converged them, and any other method is a single point on those. Where 17 saddles from the same search were set against experiments, mostly for small molecules on silicon and metals, r²SCAN+rVV10's energy from the gas was off by 0.38 eV on average (70% of their mean size), and too low in 16. Against seven measured activation energies of eliminations from silanes, halodisilanes and germanes in the gas, r²SCAN+rVV10 with zero-point terms was off by 0.18 eV on average (8%), and missed our mark on the changes between like reactions (0.28 eV off, or about 100% of their mean size). On those molecules ωB97M-V (7%) and CCSD(T) (5%) met our marks. The highest step of one atom's removal didn't predict the measured activation energies of eight whole etches of Si and SiO₂, and missed our mark. Three of those, all by halogens or their atoms, had a stage for which no path to a stable product was found, and the other five were off by 0.8 eV on average (about 80%). RPBE has no dispersion term, so can put a state that dispersion binds, as it does a large adsorbed molecule, far too high. The methods' agreement is therefore also counted without it."}], "members": [{"member": "Si(100)-(2×1), with one OH and one H on each dimer, and every OH on the same side of the row; site 1; (*Si)₂(*SiH)Si(OH); bond to *Si (a back bond)", "r²SCAN+rVV10": -0.53, "CCSD(T) on a cluster": -0.44, "HSE06-D3(BJ)": -0.54, "rev-vdW-DF2": -0.52, "RPBE": -0.07, "ωB97M-V": -0.46}, {"member": "Si(100)-(2×1), with one OH and one H on each dimer, and every OH on the same side of the row; site 1; (*Si)₂(*SiH)Si(OH); bond to *SiH (a dimer bond)", "r²SCAN+rVV10": -0.52, "CCSD(T) on a cluster": -0.42, "HSE06-D3(BJ)": -0.52, "rev-vdW-DF2": -0.51, "RPBE": -0.15, "ωB97M-V": -0.44}, {"member": "Si₀.₅Ge₀.₅(100), with OH on each dimer's Si and H on its Ge, on alternate sides of the row; site 6; (*GeH)(*Si)₂Si(OH); bond to *GeH (a dimer bond)", "note": "Its own record lists a doubt.", "r²SCAN+rVV10": -0.47, "HSE06-D3(BJ)": -0.5, "rev-vdW-DF2": -0.46, "RPBE": -0.14, "ωB97M-V": -0.42}, {"member": "Si₀.₅Ge₀.₅(100), with OH on each dimer's Si and H on its Ge, on alternate sides of the row; site 6; (*GeH)(*Si)₂Si(OH); bond to *Si (a back bond)", "note": "Its own record lists a doubt.", "r²SCAN+rVV10": -0.47, "HSE06-D3(BJ)": -0.5, "rev-vdW-DF2": -0.45, "RPBE": -0.14, "ωB97M-V": -0.42}, {"member": "amorphous SiO₂ with 4.1 OH per nm²; site 1; (*O)₃Si(OH); bond to *O (a back bond)", "note": "Its own record lists a doubt.", "r²SCAN+rVV10": -0.52, "CCSD(T) on a cluster": -0.39, "HSE06-D3(BJ)": -0.49, "rev-vdW-DF2": -0.47, "RPBE": -0.17, "ωB97M-V": -0.41}, {"member": "amorphous SiO₂ with 4.1 OH per nm²; site 3; (*O)₃Si(OH); bond to *O (a back bond)", "note": "Its own record lists a doubt.", "r²SCAN+rVV10": -0.52, "CCSD(T) on a cluster": -0.4, "HSE06-D3(BJ)": -0.49, "rev-vdW-DF2": -0.47, "RPBE": -0.17, "ωB97M-V": -0.41}, {"member": "α-cristobalite SiO₂(101) with 4.9 single silanols per nm²; site 1; (*O)₃Si(OH); bond to *O (a back bond)", "r²SCAN+rVV10": -0.43, "CCSD(T) on a cluster": -0.31, "HSE06-D3(BJ)": -0.44, "rev-vdW-DF2": -0.4, "RPBE": -0.13, "ωB97M-V": -0.33}], "agreement": {"margin": 0.03, "all methods but CCSD(T) on a cluster and RPBE": {"on_each_member's_sign": {"agree": 7, "disagree": 0}, "on_each_pair's_order": {"agree": 8, "disagree": 0, "too_close_to_tell": 13}}, "all methods": {"on_each_member's_sign": {"agree": 7, "disagree": 0}, "on_each_pair's_order": {"agree": 2, "disagree": 5, "too_close_to_tell": 14}}, "HSE06-D3(BJ) against r²SCAN+rVV10": {"on_each_member's_sign": {"agree": 7, "disagree": 0}, "on_each_pair's_order": {"agree": 8, "disagree": 0, "too_close_to_tell": 13}, "mean_difference": -0.00286, "mean_absolute_difference_as_percent_of_the_mean_size": 4.0, "mean_absolute_difference_in_changes_between_members_as_percent_of_their_mean_size": 68.9}, "rev-vdW-DF2 against r²SCAN+rVV10": {"on_each_member's_sign": {"agree": 7, "disagree": 0}, "on_each_pair's_order": {"agree": 10, "disagree": 0, "too_close_to_tell": 11}, "mean_difference": 0.0257, "mean_absolute_difference_as_percent_of_the_mean_size": 5.2, "mean_absolute_difference_in_changes_between_members_as_percent_of_their_mean_size": 48.9}, "ωB97M-V against r²SCAN+rVV10": {"on_each_member's_sign": {"agree": 7, "disagree": 0}, "on_each_pair's_order": {"agree": 8, "disagree": 0, "too_close_to_tell": 13}, "mean_difference": 0.0814, "mean_absolute_difference_as_percent_of_the_mean_size": 16.5, "mean_absolute_difference_in_changes_between_members_as_percent_of_their_mean_size": 73.3}, "RPBE against r²SCAN+rVV10": {"on_each_member's_sign": {"agree": 7, "disagree": 0}, "on_each_pair's_order": {"agree": 2, "disagree": 3, "too_close_to_tell": 16}, "mean_difference": 0.356, "mean_absolute_difference_as_percent_of_the_mean_size": 72.0, "mean_absolute_difference_in_changes_between_members_as_percent_of_their_mean_size": 128.9}, "CCSD(T) on a cluster against r²SCAN+rVV10": {"on_each_member's_sign": {"agree": 5, "disagree": 0}, "on_each_pair's_order": {"agree": 4, "disagree": 0, "too_close_to_tell": 6}, "mean_difference": 0.112, "mean_absolute_difference_as_percent_of_the_mean_size": 22.2, "mean_absolute_difference_in_changes_between_members_as_percent_of_their_mean_size": 50.0}}}, {"quantity": "the reaction energy, in eV", "methods_and_checks": [{"for": ["Si(100)-(2×1), with one OH and one H on each dimer, and every OH on the same side of the row; site 1; (*Si)₂(*SiH)Si(OH); bond to *Si (a back bond)", "Si(100)-(2×1), with one OH and one H on each dimer, and every OH on the same side of the row; site 1; (*Si)₂(*SiH)Si(OH); bond to *SiH (a dimer bond)", "amorphous SiO₂ with 4.1 OH per nm²; site 1; (*O)₃Si(OH); bond to *O (a back bond)", "amorphous SiO₂ with 4.1 OH per nm²; site 3; (*O)₃Si(OH); bond to *O (a back bond)", "α-cristobalite SiO₂(101) with 4.9 single silanols per nm²; site 1; (*O)₃Si(OH); bond to *O (a back bond)"], "about": "Plane-wave PAW DFT on slabs in the DFT code, with no zero-point terms. A learned potential proposed the structures, r²SCAN+rVV10 converged them, and any other method is a single point on those. Where 17 saddles from the same search were set against experiments, mostly for small molecules on silicon and metals, r²SCAN+rVV10's energy from the gas was off by 0.38 eV on average (70% of their mean size), and too low in 16. Against seven measured activation energies of eliminations from silanes, halodisilanes and germanes in the gas, r²SCAN+rVV10 with zero-point terms was off by 0.18 eV on average (8%), and missed our mark on the changes between like reactions (0.28 eV off, or about 100% of their mean size). On those molecules ωB97M-V (7%) and CCSD(T) (5%) met our marks. The highest step of one atom's removal didn't predict the measured activation energies of eight whole etches of Si and SiO₂, and missed our mark. Three of those, all by halogens or their atoms, had a stage for which no path to a stable product was found, and the other five were off by 0.8 eV on average (about 80%). RPBE has no dispersion term, so can put a state that dispersion binds, as it does a large adsorbed molecule, far too high. The methods' agreement is therefore also counted without it. A value “on a cluster” is a hybrid's on the slab, corrected to the named method on a cluster that is cut from it, and so isn't independent of that hybrid's."}, {"for": ["Si₀.₅Ge₀.₅(100), with OH on each dimer's Si and H on its Ge, on alternate sides of the row; site 6; (*GeH)(*Si)₂Si(OH); bond to *GeH (a dimer bond)", "Si₀.₅Ge₀.₅(100), with OH on each dimer's Si and H on its Ge, on alternate sides of the row; site 6; (*GeH)(*Si)₂Si(OH); bond to *Si (a back bond)"], "about": "Plane-wave PAW DFT on slabs in the DFT code, with no zero-point terms. A learned potential proposed the structures, r²SCAN+rVV10 converged them, and any other method is a single point on those. Where 17 saddles from the same search were set against experiments, mostly for small molecules on silicon and metals, r²SCAN+rVV10's energy from the gas was off by 0.38 eV on average (70% of their mean size), and too low in 16. Against seven measured activation energies of eliminations from silanes, halodisilanes and germanes in the gas, r²SCAN+rVV10 with zero-point terms was off by 0.18 eV on average (8%), and missed our mark on the changes between like reactions (0.28 eV off, or about 100% of their mean size). On those molecules ωB97M-V (7%) and CCSD(T) (5%) met our marks. The highest step of one atom's removal didn't predict the measured activation energies of eight whole etches of Si and SiO₂, and missed our mark. Three of those, all by halogens or their atoms, had a stage for which no path to a stable product was found, and the other five were off by 0.8 eV on average (about 80%). RPBE has no dispersion term, so can put a state that dispersion binds, as it does a large adsorbed molecule, far too high. The methods' agreement is therefore also counted without it."}], "members": [{"member": "Si(100)-(2×1), with one OH and one H on each dimer, and every OH on the same side of the row; site 1; (*Si)₂(*SiH)Si(OH); bond to *Si (a back bond)", "r²SCAN+rVV10": -0.6, "CCSD(T) on a cluster": -0.53, "HSE06-D3(BJ)": -0.5, "rev-vdW-DF2": -0.53, "RPBE": 0.07, "ωB97M-V": -0.66}, {"member": "Si(100)-(2×1), with one OH and one H on each dimer, and every OH on the same side of the row; site 1; (*Si)₂(*SiH)Si(OH); bond to *SiH (a dimer bond)", "note": "It's to the lowest product found. The path's own is -0.97 eV in r²SCAN+rVV10.", "r²SCAN+rVV10": -1.05, "CCSD(T) on a cluster": -1.08, "HSE06-D3(BJ)": -1.0, "rev-vdW-DF2": -0.94, "RPBE": -0.28, "ωB97M-V": -1.17}, {"member": "Si₀.₅Ge₀.₅(100), with OH on each dimer's Si and H on its Ge, on alternate sides of the row; site 6; (*GeH)(*Si)₂Si(OH); bond to *GeH (a dimer bond)", "note": "Its own record lists a doubt.", "r²SCAN+rVV10": -1.12, "HSE06-D3(BJ)": -1.08, "rev-vdW-DF2": -0.99, "RPBE": -0.36, "ωB97M-V": -1.22}, {"member": "Si₀.₅Ge₀.₅(100), with OH on each dimer's Si and H on its Ge, on alternate sides of the row; site 6; (*GeH)(*Si)₂Si(OH); bond to *Si (a back bond)", "note": "Its own record lists a doubt. It's to the lowest product found, which is at another bond or site than the path. The path's own is -0.34 eV in r²SCAN+rVV10.", "r²SCAN+rVV10": -0.67, "HSE06-D3(BJ)": -0.59, "rev-vdW-DF2": -0.6, "RPBE": -0.07, "ωB97M-V": -0.75}, {"member": "amorphous SiO₂ with 4.1 OH per nm²; site 1; (*O)₃Si(OH); bond to *O (a back bond)", "note": "Its own record lists a doubt. It's to the lowest product found, which is at another bond or site than the path. The path's own is +0.50 eV in r²SCAN+rVV10. ", "r²SCAN+rVV10": -1.11, "CCSD(T) on a cluster": -0.99, "HSE06-D3(BJ)": -1.18, "rev-vdW-DF2": -1.08, "RPBE": -0.95, "ωB97M-V": -1.07}, {"member": "amorphous SiO₂ with 4.1 OH per nm²; site 3; (*O)₃Si(OH); bond to *O (a back bond)", "note": "Its own record lists a doubt. It's to the lowest product found, which is at another bond or site than the path. The path's own is -0.55 eV in r²SCAN+rVV10.", "r²SCAN+rVV10": -1.08, "CCSD(T) on a cluster": -0.99, "HSE06-D3(BJ)": -1.06, "rev-vdW-DF2": -1.01, "RPBE": -0.72, "ωB97M-V": -1.07}, {"member": "α-cristobalite SiO₂(101) with 4.9 single silanols per nm²; site 1; (*O)₃Si(OH); bond to *O (a back bond)", "note": "It's to the lowest product found, which is at another bond or site than the path. The path's own is +0.82 eV in r²SCAN+rVV10.", "r²SCAN+rVV10": 0.02, "CCSD(T) on a cluster": 0.14, "HSE06-D3(BJ)": 0.03, "rev-vdW-DF2": 0.09, "RPBE": 0.43, "ωB97M-V": 0.04}], "agreement": {"margin": 0.03, "all methods but CCSD(T) on a cluster and RPBE": {"on_each_member's_sign": {"agree": 6, "disagree": 0, "too_close_to_tell": 1}, "on_each_pair's_order": {"agree": 16, "disagree": 3, "too_close_to_tell": 2}}, "all methods": {"on_each_member's_sign": {"agree": 5, "disagree": 1, "too_close_to_tell": 1}, "on_each_pair's_order": {"agree": 16, "disagree": 4, "too_close_to_tell": 1}}, "HSE06-D3(BJ) against r²SCAN+rVV10": {"on_each_member's_sign": {"agree": 6, "disagree": 0, "too_close_to_tell": 1}, "on_each_pair's_order": {"agree": 17, "disagree": 0, "too_close_to_tell": 4}, "mean_difference": 0.0329, "mean_absolute_difference_as_percent_of_the_mean_size": 6.5, "mean_absolute_difference_in_changes_between_members_as_percent_of_their_mean_size": 14.0}, "rev-vdW-DF2 against r²SCAN+rVV10": {"on_each_member's_sign": {"agree": 6, "disagree": 0, "too_close_to_tell": 1}, "on_each_pair's_order": {"agree": 17, "disagree": 0, "too_close_to_tell": 4}, "mean_difference": 0.0786, "mean_absolute_difference_as_percent_of_the_mean_size": 9.7, "mean_absolute_difference_in_changes_between_members_as_percent_of_their_mean_size": 7.8}, "ωB97M-V against r²SCAN+rVV10": {"on_each_member's_sign": {"agree": 6, "disagree": 0, "too_close_to_tell": 1}, "on_each_pair's_order": {"agree": 17, "disagree": 1, "too_close_to_tell": 3}, "mean_difference": -0.0414, "mean_absolute_difference_as_percent_of_the_mean_size": 7.6, "mean_absolute_difference_in_changes_between_members_as_percent_of_their_mean_size": 16.7}, "RPBE against r²SCAN+rVV10": {"on_each_member's_sign": {"agree": 5, "disagree": 1, "too_close_to_tell": 1}, "on_each_pair's_order": {"agree": 17, "disagree": 1, "too_close_to_tell": 3}, "mean_difference": 0.533, "mean_absolute_difference_as_percent_of_the_mean_size": 66.0, "mean_absolute_difference_in_changes_between_members_as_percent_of_their_mean_size": 59.6}, "CCSD(T) on a cluster against r²SCAN+rVV10": {"on_each_member's_sign": {"agree": 4, "disagree": 0, "too_close_to_tell": 1}, "on_each_pair's_order": {"agree": 7, "disagree": 1, "too_close_to_tell": 2}, "mean_difference": 0.074, "mean_absolute_difference_as_percent_of_the_mean_size": 11.1, "mean_absolute_difference_in_changes_between_members_as_percent_of_their_mean_size": 12.8}}}]}